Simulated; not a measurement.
{"formula": "RbEu2I5", "space_group": "P2_1/c", "property": "Bader charges", "method": {"name": "r²SCAN+rVV10, with Bader's analysis of the density", "program": "our DFT code", "known_error": "In our tests on over 100 crystals, our DFT code's and VASP's mean charges of an element differed by 0.01 e in the median, and by about 0.3 e at most, in perchlorates, where our DFT code's match a calculation with all the electrons."}, "notes": ["A Bader charge is not an oxidation state: in a salt it's usually smaller, and in an alloy it also counts how the atoms share the space.", "Our own script averages the atoms' charges, and gives any maximum of the density on a bond between two like atoms of a non-metal or metalloid to those atoms.", "The values leave out spin–orbit coupling.", "The remaining notes are on the crystal's structure and ground state.", "r²SCAN can make the volume of a compound of divalent Eu 5% too small.", "r²SCAN puts europium's filled 4f states too high, so the real gap may be much wider than r²SCAN's.", "With spin–orbit coupling a gap in r²SCAN+rVV10 is usually too narrow, so it needn't be nearer the real one than the gap without.", "r²SCAN+rVV10 can choose the wrong magnetic order, or give one to a crystal that really has none."], "caution": "The crystal's structure or ground state is in some doubt; see the notes after the results.", "structure": {"cell": {"a": 9.98, "b": 8.929, "c": 14.092, "beta": 90.26}, "sites": [["Rb", "4e", 0.0067, 0.0557, 0.332], ["Eu", "4e", 0.2516, 0.5763, 0.4933], ["Eu", "4e", 0.4977, 0.5295, 0.1801], ["I", "4e", 0.0405, 0.1781, 0.0803], ["I", "4e", 0.2699, 0.6868, 0.7184], ["I", "4e", 0.2804, 0.1617, 0.8155], ["I", "4e", 0.2845, 0.5417, 0.9979], ["I", "4e", 0.4573, 0.1639, 0.0969]], "relaxed_in": "r²SCAN+rVV10", "starting_structure": "a calculated one from the Materials Project"}, "values": {"mean_charges_e": {"Rb": 0.83, "Eu": 1.48, "I": -0.76}, "mean_basin_volumes_Å3": {"Rb": 29.3, "Eu": 22.3, "I": 48.0}}, "ground_state": {"method": "r²SCAN+rVV10", "program": "our DFT code", "energy_above_hull_meV_per_atom": 0, "magnetic_order": "ferromagnetic", "kind_of_order_is_decided_in_this_method": false}, "notes_on_the_results": {"notes": ["The remaining notes are on the crystal's structure and ground state.", "The magnetic order is undecided, since the lowest states are too close to rank with confidence.", "The gap depends on the order: in r²SCAN+rVV10 and on the same k-points, another state, with opposed spins and no net moment, has a gap that is 0.05 eV wider.", "The ground state's band edges weren't searched for again with spin–orbit coupling, so its gap with that may be too wide."]}, "run_times": {"this_property": ["Our DFT code, r²SCAN+rVV10 single point with Bader charges (32 atoms, 36 k-points, spin-polarised): 4.5 min on 16 vCPUs (AMD EPYC)."]}}